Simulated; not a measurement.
{"formula": "Cd2TeS", "space_group": "P-4m2", "property": "second-order optical susceptibility", "method": {"name": "r²SCAN perturbation theory to third order, for the electrons at low frequency with the ions held, on the structure from r²SCAN+rVV10", "program": "The DFT code, with our own scripts for the figures over directions", "known_error": "In our tests on CdTe, ZnGeP₂, GaAs and ZnO, whose gaps in r²SCAN are under 1.5 eV, the largest entries were 1.2, 1.2, 1.35 and 3.2 times those measured with infrared light (ZnO's by Zu et al., arXiv:2304.14532), and a smaller entry was far rougher."}, "notes": ["The response has local fields but no excitons, and keeps r²SCAN's own gap, which is about 1.0 eV on its k-mesh, though a mesh can miss the band edges.", "d is half of χ⁽²⁾, in Voigt's notation with x, y and z along a, b and c. Symmetry, and Kleinman's at low frequency, gives the entries that aren't listed, and all change sign in the inverted crystal.", "A powder's d is Kurtz and Perry's root mean square over orientations, which ignores phase matching. The largest d is a size, without its sign.", "A direction in square brackets is a lattice vector's.", "The values leave out spin–orbit coupling.", "The remaining notes are on the crystal's structure and ground state.", "Without spin–orbit coupling, a narrow gap in r²SCAN+rVV10 of a compound of Sb, Te, Hg or Tl can be too wide as well as too narrow.", "With spin–orbit coupling a gap in r²SCAN+rVV10 is usually too narrow, so it needn't be nearer the real one than the gap without."], "caution": "The crystal's structure or ground state is in some doubt; see the notes after the results.", "structure": {"cell": {"a": 4.388, "c": 6.136}, "sites": [["Cd", "2g", 0, 0.5, 0.2806], ["Te", "1a", 0, 0, 0], ["S", "1c", 0.5, 0.5, 0.5]], "relaxed_in": "r²SCAN+rVV10", "starting_structure": "a calculated one from the Open Quantum Materials Database"}, "values": {"powder_d_pm_per_V": 25.5, "largest_d_with_pump_and_harmonic_polarised_alike_pm_per_V": 34.9, "light_polarised_for_that_d": "along [201]", "d_pm_per_V": {"d31": 30.2}, "refractive_indices_for_light_polarised": {"across c": 2.587, "along c": 2.573}, "miller_ratio_pm_per_V": 0.14}, "ground_state": {"method": "r²SCAN+rVV10", "program": "dft", "energy_above_hull_meV_per_atom": 39, "magnetic_order": "none"}, "notes_on_the_results": {"notes": ["Miller's ratio is the powder's d over the cube of the mean linear susceptibility. The run bounds its own numerical error at 0.08 pm/V in an entry of d.", "The remaining notes are on the crystal's structure and ground state.", "Another structure of this formula, one from Alexandria in space group I-42d, lies 19 meV per atom below the crystal."]}, "run_times": {"this_property": ["r²SCAN DFPT Raman tensors and χ⁽²⁾ with their ground state (4 atoms, 144 k-points, 1,296-point k-mesh for the density and further k-points of its own for the field's response): 2.2 min on 16 vCPUs (AMD EPYC)."]}}